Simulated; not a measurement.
{"property": "capture of carriers at a defect's level", "host": "α-Al₂O₃", "formula": "Al2O3", "space_group": "R-3c", "defect": "C on a site of Al next to C on a site of Al", "symbol": "C_Al–C_Al", "level": "(0/-1)", "series": ["Capture at the levels of C_Al–C_Al in α-Al₂O₃", "Capture at the (0/-1) level of C_Al in α-Al₂O₃, alone and with a neighbouring defect"], "method": "Every value is calculated by DFT, and not measured, in our plane-wave PAW DFT code. Each is under its method's name: the screened hybrid HSE06; DD-r²SCAN, which is r²SCAN with a share of 1/ε∞ = 0.322 of unscreened exact exchange; the middle-range hybrid HISS; or plain r²SCAN, whose gap is too narrow. The cell has 190 sites, on r²SCAN's lattice, with one mean-value k-point and smooth cutoffs centred on 510 eV (HSE06 and HISS) and 540 eV (DD-r²SCAN and r²SCAN). Each charge's start came from a search of many sites, shapes and spins in r²SCAN and HSE06, on an earlier build. HSE06 relaxed those starts. To find two states that a downhill path joins, one charge's structure is then given the other charge and relaxed. Each method relaxed both states at those spins, and followed each along the line through the minima, with closed shells kept unpolarised. Lower electronic states were searched for at both minima's structures, and not at the other points. The points take a looser SCF tolerance than the default, which moved a test's energy by under 0.2 meV. Where the carrier leaves its orbital on the defect, the difference of the two curves is extended as a straight line. Levels have Kumagai and Oba's correction (Phys. Rev. B 89, 195205), and count from that method's own band edges. The ions beyond the cell are added, as a second vibration that a point charge displaces, to the relaxation energies, Huang–Rhys factors, light, barriers and cross-sections. Cross-sections follow Alkauskas, Yan and Van de Walle (Phys. Rev. B 90, 075202), on each method's anharmonic curves. All take HSE06's electron–phonon coupling with the bands within 26 meV of the edge, uncorrected for the cell's charge, and a point charge's Sommerfeld factor at HSE06's harmonic mean mass. That analysis is by our own code. There is no spin–orbit coupling, dispersion term, vibrational entropy or narrowing of the gap by vibrations.", "lab_check": {"result": "This kind missed most of the marks that were set before it was compared with measurements. Only its levels passed. The figures are HSE06's, mostly for Si, Ge and GaN, and no gate oxide or silicon nitride was checked.", "levels": "Passed in HSE06 and DD-r²SCAN, and missed in the other two. 55 of 57 were found, and missed by 0.13 eV on average (10% of the gap), and by up to 0.67. DD-r²SCAN's missed by 0.13, HISS's by 0.18 and r²SCAN's by 0.28. Differences within a host missed by 0.14 eV, which is 90% of their mean size, though those over 0.2 eV had the right sign in 93% of pairs. The only three in oxides (Ga₂O₃ and ZnO) were all about 0.4 eV too shallow (34 to 71% of their depth). HSE06's gaps of GaN and AlN are 8% too narrow, and the other hybrids' 5 to 16% too wide. Oxides' gaps may be further off.", "relaxation_energies": "Missed. 20 were too large by 0.17 eV on average (53% of the measured mean), as an offset and not a factor, and the other hybrids' were larger still. In GaN about 0.07 eV of that comes from how the measured ones are defined. Changes within a host were good to 28%, and those over 0.1 eV had the right sign in 96% of pairs. Ten phonon energies were 37% too low, largely as they leave out the ions beyond the cell.", "light": "Missed. All 16 energies were too low, by 0.45 eV on average (17%; DD-r²SCAN's missed by 12% and HISS's by 11%) and by up to 1.3 in ZnO, though changes over 0.2 eV within a host all had the right sign. Ten widths in GaN were within 11% on average, but their order was unreliable.", "cross_sections": "Missed badly. 30 of 44 got a value. The 16 that release under three times their relaxation energy were off by a median factor of 10, and by up to 10⁵. The other 14 were off by a median factor of about 6,000, and by up to 10¹⁰ or more, nearly all too low, as were all 7 at attractive centres.", "barriers": "Missed. The cross-sections' own had a value for only 11, which missed by 0.02 eV on average, or as much as their size. Of the 16 classical barriers on the curves, 8 were under 0.1 eV, and the rest were 0.12 to 2.3 eV. So a high barrier or a small cross-section here doesn't show that the real capture is slow."}, "known_error": "A random sample, of 69 levels of 25 defects, was repeated in HSE06 in a cell about twice as large, at one k-point. In gaps over 2 eV the levels moved by 0.3% of the gap on average, the relaxation energies by 1.5% of their mean and the barriers by 5% of theirs. In narrower gaps those were 1.3%, 7% and 27%, the last mostly in a few cases. Cross-sections typically moved under twofold, but at worst by over 10⁵ (in Ge). By the later, fuller set of those repeats, about one in nine distances between the minima, and one in seven Huang–Rhys factors, moved by 10% or more. Searching 26 crossings in all coordinates changed their barriers by about 20% of their mean, and lowered 5 by over 0.1 eV. In a small cell, VASP's HSE06 repeated 172 sums of the two relaxation energies to 0.3% of their mean in the wider gaps, and to 0.5% in the narrower. In one more it ended in another electronic state, and was 55% higher. A barrier that rests on an extended curve is rough. Searching 61 defects again, with three times the random moves, found a lower state at 7 of their 183 stable charges (4%).", "definitions": "Q is the mass-weighted distance along the straight line from the higher charge's minimum (x = 0) to the lower's (x = 1). A charge's relaxation energy is its energy at the other's structure above its own minimum. Its phonon energy is from the cell's curvature along Q about that minimum, and its Huang–Rhys factor counts the phonons in its relaxation. A barrier on the curves is the least classical energy at which the two states meet, with the carrier at its band's edge. Tunnelling or a crossing off the line can make a real activation energy far lower, and a repulsive centre's field adds to it. Marcus's is (released − λ)²/4λ, for the mean relaxation energy λ, where the two are within twofold. A capture is inverted if it releases more than the final charge's relaxation energy. Light's energies are vertical ones, between the level and that band's edge. They're given where they lie in the gap and both charges keep the carrier on the defect, and don't show that it glows. A width is at half height, for a Gaussian. It takes one vibration along the line for all those in the cell, and so is narrower than they would give wherever soft and stiff ones both take part. A cross-section is for direct capture by many phonons alone, into one final structure, and is the coefficient over √(3kT/m), with the density-of-states mass. It leaves out capture through excited or hydrogen-like states, other vibrations, Auger capture and light, so a real one can be far larger. The carrier is taken to be in its band, though many oxides trap holes by themselves. A host's atom between the sites, with an empty site beside it, has sometimes just swung aside by about 1 Å, with its bonds whole. A small v is a vacancy.", "notes_with_values_in_HSE06_unless_they_name_another_method": ["Some of these results are doubtful; see the notes after them."], "band_gap_eV": {"HSE06": 8.11, "DD-r²SCAN": 10.15, "HISS": 9.45, "r²SCAN": 7.15}, "level_above_valence_band_eV": {"HSE06": 5.74, "DD-r²SCAN": 6.58, "HISS": 6.34, "r²SCAN": 4.74}, "distance_between_the_minima_u½Å": {"HSE06": 3.27, "DD-r²SCAN": 3.38, "HISS": 3.37, "r²SCAN": 3.2}, "longest_move_of_an_atom_Å": {"HSE06": 0.54, "DD-r²SCAN": 0.56, "HISS": 0.56, "r²SCAN": 0.53}, "part_of_each_relaxation_energy_from_ions_beyond_the_cell_eV": 0.39, "states": [{"charge": 0, "net_spin_μB": 0, "structure_in_HSE06": "One Al lies between the sites, with 6 O at 1.91 to 1.93 Å. One C lies 0.96 Å from a 6-fold site of Al, with 3 O at 1.39 Å and 1 C at 1.52 Å. One C lies 0.56 Å from a 6-fold site of Al, with 3 O at 1.42 Å and 1 C at 1.52 Å. A 6-fold site of Al is empty, 1.87 Å from the Al and 5.54 Å from the C. A 6-fold site of Al is empty, 1.98 Å from the Al, 1.69 Å from the C and 3.21 Å from the C. The two empty sites are 3.85 Å apart.", "relaxation_energy_eV": {"HSE06": 2.85, "DD-r²SCAN": 2.99, "HISS": 3.08, "r²SCAN": 2.61}, "phonon_energy_meV": {"HSE06": 84, "DD-r²SCAN": 85, "HISS": 88, "r²SCAN": 79}, "Huang_Rhys_factor": {"HSE06": 33.0, "DD-r²SCAN": 34.0, "HISS": 34.0, "r²SCAN": 32.0}}, {"charge": -1, "net_spin_μB": 1, "structure_in_HSE06": "One Al lies between the sites, with 6 O at 1.90 to 1.93 Å. One C lies 0.91 Å from a 6-fold site of Al, with 3 O at 1.39 to 1.43 Å and 1 C at 1.49 Å. One C lies 0.63 Å from a 6-fold site of Al, with 2 O at 1.39 to 1.40 Å and 1 C at 1.49 Å. A 6-fold site of Al is empty, 1.87 Å from the Al and 5.59 Å from the C. A 6-fold site of Al is empty, 1.97 Å from the Al, 1.74 Å from the C and 3.22 Å from the C. The two empty sites are 3.85 Å apart.", "relaxation_is_a_rough_one_from_an_extended_curve_in": "HSE06, DD-r²SCAN, HISS and r²SCAN", "relaxation_energy_eV": {"HSE06": 4.63, "DD-r²SCAN": 5.29, "HISS": 5.28, "r²SCAN": 4.46}, "phonon_energy_meV": {"HSE06": 55, "DD-r²SCAN": 56, "HISS": 56, "r²SCAN": 56}, "Huang_Rhys_factor": {"HSE06": 80.0, "DD-r²SCAN": 91.0, "HISS": 90.0, "r²SCAN": 77.0}}], "electron_capture": {"reaction": "C_Al–C_Al(0) + e⁻ → C_Al–C_Al(-1)", "centre": "neutral", "energy_released_eV": {"HSE06": 2.37, "DD-r²SCAN": 3.57, "HISS": 3.11, "r²SCAN": 2.41}, "barrier_rests_on_an_extended_curve_in": "HSE06, DD-r²SCAN and r²SCAN", "barrier_on_the_curves_eV": {"HSE06": "0.2 to 0.4, by where the extension begins", "r²SCAN": "0.2 to 0.3, by where the extension begins"}, "Marcus's_barrier_eV": {"HSE06": 0.13, "DD-r²SCAN": 0.02, "HISS": 0.07, "r²SCAN": 0.09}, "absorbed_light_that_frees_the_carrier_eV": {"HSE06": 5.22, "DD-r²SCAN": 6.56, "HISS": 6.19, "r²SCAN": 5.03}, "direct_multiphonon_cross_section_at_300_K_cm²": {"DD-r²SCAN": 4.7e-17, "HISS": 1.2e-18}, "its_range_among_the_hybrids_in_decades": 1.6, "in_HSE06": {"coupling_eV_per_u½Å": 0.04, "coupling_taken_at": "C_Al–C_Al(-1)", "Sommerfeld_factor_at_300_K": 1.0}}, "hole_capture": {"reaction": "C_Al–C_Al(-1) + h⁺ → C_Al–C_Al(0)", "centre": "attractive", "energy_released_eV": {"HSE06": 5.74, "DD-r²SCAN": 6.58, "HISS": 6.34, "r²SCAN": 4.74}, "barrier_on_the_curves_eV": {"HSE06": "not found, as the level stops moving", "DD-r²SCAN": "not found, as the level stops moving", "HISS": "not found, as the level stops moving", "r²SCAN": "not found, as the level stops moving"}, "Marcus's_barrier_eV": {"HSE06": 0.27, "DD-r²SCAN": 0.36, "HISS": 0.28, "r²SCAN": 0.1}, "emitted_light_eV": {"HSE06": 2.89, "DD-r²SCAN": 3.59, "HISS": 3.25, "r²SCAN": 2.12}, "its_width_at_0_K_eV": {"HSE06": 0.68, "DD-r²SCAN": 0.67, "HISS": 0.67, "r²SCAN": 0.67}, "no_cross_section": "The curves give none."}, "agreement_between_methods": {"the_level_lies": {"in the gap's upper half": "HSE06, DD-r²SCAN, HISS and r²SCAN"}, "the_electron's_capture_is": {"not inverted": "HSE06, DD-r²SCAN, HISS and r²SCAN"}, "the_hole's_capture_is": {"inverted": "HSE06, DD-r²SCAN, HISS and r²SCAN"}, "range_of_λ_among_the_hybrids_as_percent_of_its_mean": 11}, "atoms_in_HSE06": {"orbital_that_takes_the_carrier": "By Löwdin's projections at x = 0.4 and one k-point, which can make like atoms differ, it has 51% on C2 (mostly p) and 25% on O6 (mostly p), and 2% on the half of the atoms that is furthest from the defect.", "bonds_and_near_distances_that_change_most_Å_from_0_to_-1": ["O6–C2 1.419 → 2.237", "O6–Al3 2.147 → 1.817", "O6–Al5 2.152 → 1.843", "O6–Al4 1.964 → 1.760", "Al6–O4 2.152 → 2.006", "Al2–O4 2.147 → 2.018"], "columns": "atom | place at x = 0, in Å from the defect's middle | move to x = 1, in Å | moments at x = 0 and 1, in μB | Bader charges likewise", "nearest_atoms": ["Al1 | 0.00 0.00 1.79 | 0.00 0.00 -0.01 | 0.00 0.00 | 2.59 2.58", "C1 | 0.00 0.00 -1.87 | -0.05 0.01 -0.05 | 0.00 0.03 | 1.68 1.61", "C2 | 0.00 0.00 -3.40 | -0.29 -0.02 0.00 | 0.00 0.56 | 1.54 1.11", "O1 | -1.34 0.04 -1.49 | -0.05 0.03 0.06 | 0.00 0.03 | -1.43 -1.40", "O2 | 0.70 1.14 -1.49 | -0.04 0.00 -0.07 | 0.00 0.00 | -1.43 -1.43", "O3 | 0.63 -1.18 -1.49 | -0.03 0.02 -0.05 | 0.00 0.00 | -1.43 -1.43", "O4 | -0.74 1.16 -3.75 | -0.20 0.02 0.02 | 0.00 0.07 | -1.41 -1.47", "O5 | -0.63 -1.22 -3.75 | -0.19 -0.04 0.04 | 0.00 0.09 | -1.41 -1.45", "O6 | 1.37 0.06 -3.75 | 0.54 0.07 0.01 | 0.00 0.12 | -1.41 -1.64", "O7 | 0.93 1.38 2.72 | 0.00 0.00 0.00 | 0.00 0.00 | -1.72 -1.72", "O8 | 0.73 -1.50 2.72 | 0.00 0.00 -0.01 | 0.00 0.00 | -1.72 -1.72", "O9 | -1.66 0.12 2.72 | 0.01 0.00 0.00 | 0.00 0.00 | -1.72 -1.72", "O10 | 1.65 -0.12 0.80 | -0.01 0.00 -0.01 | 0.00 0.00 | -1.72 -1.72", "O11 | -0.73 1.49 0.80 | 0.00 0.00 0.00 | 0.00 0.00 | -1.72 -1.72", "Al2 | -2.38 1.35 -2.37 | -0.04 0.01 0.01 | 0.00 0.01 | 2.59 2.58", "Al3 | 2.36 1.38 -2.37 | 0.02 -0.06 -0.07 | 0.00 0.01 | 2.59 2.59", "Al4 | 2.36 -1.41 -4.58 | 0.04 0.06 0.05 | 0.00 0.01 | 2.59 2.59", "Al5 | 2.37 1.40 -5.10 | 0.04 -0.07 0.06 | 0.00 0.01 | 2.58 2.58", "Al6 | -2.40 1.35 -5.10 | -0.01 0.00 0.02 | 0.00 0.00 | 2.58 2.58"]}, "curves_in_HSE06": {"columns": "x | Q in u½Å | the cell's energy in eV above its own minimum, of C_Al–C_Al(0) | of C_Al–C_Al(-1). Brackets mark a point that the curve leaves out, as one charge's electrons are changing their state there or before it, and a dash one that wasn't obtained.", "points": ["-0.40 | -1.31 | 2.670 | (5.394)", "-0.32 | -1.04 | 1.454 | (4.184)", "-0.23 | -0.75 | 0.627 | (3.360)", "-0.17 | -0.55 | 0.303 | (3.037)", "0.00 | 0.00 | 0.000 | (2.724)", "0.20 | 0.65 | 0.233 | (2.716)", "0.40 | 1.31 | 0.703 | 1.605", "0.60 | 1.96 | 1.246 | 0.674", "0.80 | 2.61 | 1.825 | 0.160", "1.00 | 3.27 | 2.455 | 0.000", "1.19 | 3.87 | 3.114 | 0.129", "1.40 | 4.58 | 4.007 | 0.594", "1.62 | 5.29 | 5.084 | 1.394", "1.85 | 6.04 | 6.447 | 2.590"]}, "host_crystal": {"primitive_cell_Å": ["-4.7596 0.0000 0.0000", "2.3798 -4.1219 0.0000", "-2.3798 1.3740 4.3321"], "supercell_matrix": [[-2, -3, -1], [0, 2, -1], [3, 0, -1]], "nearest_image_Å": 12.7, "means_over_directions_in_r²SCAN": {"optical_permittivity": 3.1, "static_permittivity": 10.1, "mean_longitudinal_optical_phonon_meV": 108}, "masses_of_one_band_and_valley_in_HSE06": {"electron": {"density_of_states": 0.38, "harmonic_mean": 0.38}, "hole": {"density_of_states": 2.1, "harmonic_mean": 0.9}}}, "notes_on_the_results": {"notes_with_values_in_HSE06_unless_they_name_another_method": ["C_Al–C_Al(-1) is never the lowest charge (a negative U), by at least 0.37 eV: 0 and -2 are equal at 5.38 eV from the valence band's edge.", "In HSE06, DD-r²SCAN, HISS and r²SCAN the level stops moving along the line before it reaches the valence band. An excited state, which an extended curve may follow, or other motions could still take it there, so this doesn't show that holes are captured slowly."]}, "run_times": ["HSE06 relaxation and search for lower electronic states in our DFT code, 3 runs (190 atoms): 19 to 23 s each on one H100.", "HSE06 in our DFT code: both charges' relaxations, the points of both curves, and the searches for lower electronic states (190 atoms): 166 s on one H100.", "HSE06 relaxation of the perfect supercell, and band edges in the primitive cell, in our DFT code (190 atoms): 22 s on one H200.", "HSE06 electron–phonon couplings with the band edges in our DFT code (190 atoms): 81 s on one H100.", "DD-r²SCAN in our DFT code: both charges' relaxations, the points of both curves, and the searches for lower electronic states (190 atoms): 207 s on one H100.", "DD-r²SCAN relaxation of the perfect supercell, and band edges in the primitive cell, in our DFT code (190 atoms): 14 s on one H200.", "HISS in our DFT code: both charges' relaxations, the points of both curves, and the searches for lower electronic states (190 atoms): 196 s on one H100.", "HISS relaxation of the perfect supercell, and band edges in the primitive cell, in our DFT code (190 atoms): 28 s on one H200.", "r²SCAN in our DFT code: both charges' relaxations, the points of both curves, and the searches for lower electronic states (190 atoms): 859 s on 32 vCPUs (AMD EPYC 9755).", "r²SCAN relaxation of the perfect supercell, and band edges in the primitive cell, in our DFT code (190 atoms): 12 s on 32 vCPUs (AMD EPYC)."]}